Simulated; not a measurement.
{"formula": "MnPdAsO6", "space_group": "C2/c", "property": "relaxed structure and formation energy", "method": {"name": "r²SCAN+U (U = 1.7 eV on Mn)", "program": "dft", "known_error": "On oxides and halides with a U in our tests, it missed measured formation enthalpies by 0.03 eV per atom and volumes by 1% on average. Its competing phases and elements may have used one too. Put on one zero, their energies agreed within 0.13 meV per atom in nine of ten, but about one magnetic run in fifty ended in another state."}, "notes": ["A learned potential took the relaxation's first steps, and DFT finished it. No distortion of lower symmetry was looked for, except any that an order of spins or orbitals brings, so the crystal may be unstable against one.", "The hull is built from a list of measured and predicted phases of these elements, in the same method. Most of those were relaxed by a learned potential and then loosely by DFT, which in a few left the potential's cell as it was.", "The energies of the metals with a U, and of O₂, F₂ and Cl₂, each have a shift that is fitted to measured formation enthalpies.", "A label such as O1 counts that element's sites, in the structure's order.", "Our list of phases has no other structure of this formula, so none was compared.", "In our tests on oxides, the gap in r²SCAN with a U missed measured ones by 0.5 eV on average, and was about as often too wide as too narrow.", "r²SCAN+U can choose the wrong magnetic order, or give one to a crystal that really has none.", "With a U, an order of the d orbitals can distort a crystal far more than it really does."], "caution": "Some of these results are doubtful; see the notes after them.", "structure": {"cell": {"a": 4.851, "b": 8.623, "c": 8.713, "beta": 92.65}, "sites": [["Mn", "4a", 0, 0, 0], ["Pd", "4e", 0, 0.3437, 0.25], ["As", "4e", 0, 0.6777, 0.25], ["O", "8f", 0.1606, 0.4809, 0.871], ["O", "8f", 0.165, 0.1705, 0.8709], ["O", "8f", 0.2004, 0.179, 0.3646]], "relaxed_in": "r²SCAN+U (U = 1.7 eV on Mn)", "before_relaxation": {"source": "a calculated one from the Alexandria database", "space_group": "P-31c", "cell": {"a": 5.028, "c": 9.019}, "sites": [["Mn", "2b", 0, 0, 0], ["Pd", "2c", "1/3", "2/3", 0.25], ["As", "2d", "2/3", "1/3", 0.25], ["O", "12i", 0.0208, 0.3666, 0.6331]]}}, "values": {"formation_energy_eV_per_atom": -1.265, "energy_above_hull_meV_per_atom": 46, "band_gap_eV": 0.35, "gap_is_direct": false, "least_direct_gap_eV": 0.37, "density_g_per_cm3": 6.06, "volume_Å3_per_atom": 10.11, "magnetic_order": "ferromagnetic", "kind_of_order_is_decided_in_this_method": true, "net_moment_μB_per_formula_unit": 4.0, "dimensions_of_bonding": 3, "is_polar": false, "nearest_neighbours_Å": {"As–O": 1.8, "Mn–O": 1.96, "Pd–O": 1.97}, "neighbours": {"Mn": "6 O (2 at 1.96, 2 at 2.04 and 2 at 2.20 Å) [MnO₆ octahedron, uneven bonds, angles 85 to 95°]", "Pd": "6 O (2 at 1.97 and 4 at 1.98 Å) [PdO₆ octahedron, angles 80 to 96°]", "As": "6 O (2 at 1.80, 2 at 1.84 and 2 at 1.87 Å) [AsO₆ octahedron]", "O1": "1 As at 1.87 Å, 1 Mn at 1.96 Å and 1 Pd at 1.98 Å", "O2": "1 As at 1.84 Å, 1 Pd at 1.98 Å and 1 Mn at 2.04 Å", "O3": "1 As at 1.80 Å, 1 Pd at 1.97 Å and 1 Mn at 2.20 Å"}, "shortest_distances_of_other_pairs_Å": {"Mn–Pd": 3.46}, "lowest_mixture_of_other_formulas": [{"formula": "MnAsO4", "space_group": "P2_1/c", "share_of_atoms": 0.667, "formation_energy_eV_per_atom": -1.692, "structure_is_from": "the Materials Project"}, {"formula": "PdO2", "space_group": "Pnnm", "share_of_atoms": 0.333, "formation_energy_eV_per_atom": -0.547, "structure_is_by_analogy": true}], "energy_above_that_mixture_meV_per_atom": 46}, "notes_on_the_results": {"notes": ["In a separate calculation of its elastic constants at 0 K, a strain lowered the structure's energy, so it came out mechanically unstable. These values are for it undistorted.", "The crystal's relaxation began in space group P-31c with 18 atoms in the primitive cell, and didn't keep that symmetry.", "The formation energy is relative to Mn's fitted energy, fcc Pd (ferromagnetic in r²SCAN, unlike the real metal; the moments lower it by about 10 meV per atom), black As (not its usual form) and O₂'s fitted energy.", "The starting structure's symmetry leaves electrons in a partly filled degenerate level, so strains that split it were tried too, and led to this state.", "Occupations of the d shells' natural orbitals, out of 1 for each spin, with U = 1.7 eV on Mn: Mn, majority 0.99 × 3, 0.97, 0.48 and minority 0.21, 0.13, 0.08, 0.05, 0.04.", "The electrons with a U may settle in several states, and this is the lowest that a search found in this cell. The orbitals with a U have less symmetry than the starting structure, and the atoms were free to follow.", "The band gap is indirect, from a point near k = (0.11, 0, 0.08) to a point near k = (0, 0.27, 0). At their nearest, the two edges' k-points lie 0.25 Å⁻¹ apart. Both edges of the gap belong to the majority spin. The least direct gap within one spin lies at Γ. Here k is in the reciprocal axes of the conventional cell."]}, "run_times": {"relaxation_and_ground_state": ["The learned potential PET-OMat, first guess at the structure, which DFT may not use (18 atoms): 11 s on 4 vCPUs (AMD EPYC).", "r²SCAN+U single point, 15 runs (18 atoms, spin-polarised): from 12 s (32 k-points, light settings) to 36 s (196 k-points, light settings) on 4 vCPUs (AMD EPYC), summing to 5.7 min.", "r²SCAN+U single point, 40 runs (spin-polarised): from 9 s (18 atoms, 108 k-points, light settings) to 2.2 min (72 atoms, 48 k-points, light settings) on 16 vCPUs (AMD EPYC), summing to 21 min.", "r²SCAN+U search for the lowest filling of the orbitals, 3 runs (18 atoms, 18 k-points, spin-polarised, light settings): 12 to 58 s each on 4 vCPUs (AMD EPYC), summing to 85 s.", "r²SCAN+U relaxation, 7 runs (spin-polarised): from 23 s (18 atoms, 320 k-points, 6 steps) to 4.2 min (36 atoms, 120 k-points, 11 steps) on 16 vCPUs (AMD EPYC), summing to 9.9 min.", "r²SCAN+U single point, 2 runs (18 atoms, 196 k-points, spin-polarised, light settings): 15 to 20 s each on 16 vCPUs (AMD EPYC).", "r²SCAN+U single point with band energies, 2 runs (18 atoms, 256 k-points, spin-polarised): 21 s (bands at 26 k-points) and 34 s (bands at 174 k-points) on 16 vCPUs (AMD EPYC).", "Together these used 9.2 vCPU-hours."]}}